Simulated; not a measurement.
{"formula": "Ba3Nb5O15", "space_group": "P4/mbm", "property": "phonon spectrum", "method": {"name": "harmonic phonons by finite displacements in r²SCAN", "program": "Our DFT code for the forces and phonopy 4.13 for the interpolation, with our own scripts for the force constants and sums", "known_error": "In our tests of r²SCAN, 11 of 136 crystals with a measured structure had an imaginary mode, and in 7 crystals whose lowest mode was at 20i to 73i cm⁻¹, VASP's lay within 9 cm⁻¹ of it."}, "notes": ["The force constants are from frozen waves at 7 distinct wavevectors, on a superlattice that is at least 15 Å across.", "The electrons are smeared by 0.15 eV, which weakens any anomaly that comes from the Fermi surface.", "The zone's boundary is listed only where a wave doubles the cell.", "In a metal an imaginary mode can depend on the functional: in our test on a compound without moments, one of about 70i cm⁻¹ in r²SCAN was a real 75 in PBEsol.", "The k-points can move a metal's low modes far: in our tests a denser mesh raised one by half in one metal, and made a large imaginary one real in another.", "A negative frequency is an imaginary one."], "caution": "Some of these results are doubtful; see the notes after them.", "structure": {"cell": {"a": 12.642, "c": 3.987}, "sites": [["Ba", "2a", 0, 0, 0], ["Ba", "4g", 0.1688, 0.6688, 0], ["Nb", "2c", 0, 0.5, 0.5], ["Nb", "8j", 0.0772, 0.2132, 0.5], ["O", "2d", 0, 0.5, 0], ["O", "4h", 0.2804, 0.7804, 0.5], ["O", "8i", 0.0779, 0.2087, 0], ["O", "8j", 0.0071, 0.6565, 0.5], ["O", "8j", 0.0686, 0.86, 0.5]], "relaxed_in": "r²SCAN", "starting_structure": "a calculated one from the Materials Project"}, "values": {"has_imaginary_modes": true, "most_imaginary_frequency_cm-1": -61, "most_imaginary_at": "Γ", "highest_frequency_cm-1": 864, "optical_frequencies_at_gamma_cm-1": [-61, -60, 16, 30, 30, 53, 63, 65, 65, 72, 72, 75, 78, 80, 87, 87, 87, 89, 90, 91, 91, 93, 97, 97, 115, 117, 117, 130, 130, 134, 138, 139, 144, 144, 153, 153, 157, 160, 172, 172, 173, 178, 185, 197, 205, 205, 205, 216, 221, 228, 228, 231, 231, 238, 240, 240, 242, 246, 246, 246, 251, 266, 267, 267, 270, 278, 278, 282, 287, 288, 293, 293, 300, 300, 300, 302, 302, 302, 310, 313, 313, 316, 316, 325, 329, 329, 336, 336, 344, 361, 362, 367, 374, 374, 399, 399, 405, 414, 414, 427, 440, 459, 461, 472, 480, 480, 482, 482, 486, 486, 496, 502, 503, 503, 504, 505, 505, 512, 521, 523, 529, 529, 572, 582, 584, 584, 604, 661, 661, 661, 722, 722, 769, 774, 809], "frequencies_at_zone_boundary_cm-1": {"X": [-60, -60, 21, 21, 42, 42, 44, 44, 53, 53, 74, 74, 76, 76, 78, 78, 79, 79, 82, 82, 87, 87, 93, 93, 96, 96, 103, 103, 116, 116, 121, 121, 135, 135, 139, 139, 150, 150, 157, 157, 161, 161, 178, 178, 193, 193, 210, 210, 214, 214, 217, 217, 227, 227, 234, 234, 237, 237, 243, 243, 245, 245, 258, 258, 268, 268, 269, 269, 277, 277, 291, 291, 295, 295, 300, 300, 306, 306, 306, 306, 309, 309, 316, 316, 322, 322, 325, 325, 328, 328, 332, 332, 354, 354, 367, 367, 386, 386, 398, 398, 410, 410, 434, 434, 463, 463, 469, 469, 474, 474, 490, 490, 492, 492, 501, 501, 505, 505, 513, 513, 516, 516, 521, 521, 553, 553, 578, 578, 590, 590, 657, 657, 697, 697, 748, 748, 792, 792], "M": [-60, -60, 22, 22, 33, 33, 53, 53, 64, 64, 70, 70, 70, 70, 77, 77, 78, 78, 86, 86, 87, 87, 88, 88, 97, 97, 110, 110, 113, 113, 126, 126, 131, 131, 139, 139, 144, 144, 156, 156, 157, 157, 177, 177, 188, 188, 209, 209, 223, 223, 224, 224, 226, 226, 228, 228, 235, 235, 244, 244, 255, 255, 260, 260, 262, 262, 264, 264, 275, 275, 295, 295, 301, 301, 301, 301, 303, 303, 311, 311, 313, 313, 318, 318, 323, 323, 326, 326, 333, 333, 344, 344, 359, 359, 369, 369, 388, 388, 400, 400, 400, 400, 436, 436, 457, 457, 469, 469, 470, 470, 475, 475, 486, 486, 509, 509, 512, 512, 512, 512, 516, 516, 520, 520, 576, 576, 577, 577, 579, 579, 617, 617, 724, 724, 748, 748, 790, 790], "R": [-22, -22, 24, 24, 59, 59, 65, 65, 86, 86, 94, 94, 95, 95, 102, 102, 103, 103, 116, 116, 117, 117, 120, 120, 124, 124, 136, 136, 153, 153, 153, 153, 165, 165, 175, 175, 180, 180, 197, 197, 200, 200, 208, 208, 213, 213, 217, 217, 235, 235, 241, 241, 250, 250, 253, 253, 257, 257, 272, 272, 273, 273, 294, 294, 306, 306, 315, 315, 321, 321, 324, 324, 338, 338, 340, 340, 342, 342, 343, 343, 372, 372, 381, 381, 383, 383, 390, 390, 393, 393, 405, 405, 417, 417, 421, 421, 426, 426, 432, 432, 432, 432, 446, 446, 450, 450, 464, 464, 475, 475, 492, 492, 498, 498, 522, 522, 558, 558, 562, 562, 564, 564, 582, 582, 590, 590, 593, 593, 745, 745, 787, 787, 809, 809, 833, 833, 859, 859], "A": [-22, -22, 26, 26, 62, 62, 67, 67, 71, 71, 84, 84, 94, 94, 107, 107, 114, 114, 116, 116, 118, 118, 122, 122, 123, 123, 131, 131, 145, 145, 151, 151, 170, 170, 178, 178, 186, 186, 193, 193, 195, 195, 211, 211, 212, 212, 212, 212, 246, 246, 246, 246, 248, 248, 252, 252, 255, 255, 263, 263, 293, 293, 296, 296, 306, 306, 316, 316, 319, 319, 330, 330, 332, 332, 333, 333, 343, 343, 356, 356, 374, 374, 377, 377, 378, 378, 393, 393, 393, 393, 405, 405, 406, 406, 424, 424, 426, 426, 429, 429, 430, 430, 441, 441, 458, 458, 462, 462, 473, 473, 496, 496, 497, 497, 534, 534, 550, 550, 562, 562, 564, 564, 582, 582, 591, 591, 592, 592, 759, 759, 764, 764, 817, 817, 834, 834, 858, 858], "Z": [-17, -17, 19, 28, 51, 51, 66, 68, 77, 77, 98, 100, 100, 101, 101, 103, 103, 104, 108, 119, 119, 121, 122, 122, 122, 134, 139, 139, 140, 141, 165, 165, 168, 173, 173, 173, 181, 192, 194, 194, 195, 197, 197, 203, 204, 204, 216, 217, 228, 230, 233, 236, 245, 245, 246, 246, 256, 262, 273, 275, 275, 285, 292, 292, 294, 307, 307, 316, 317, 321, 321, 331, 334, 336, 339, 339, 341, 345, 365, 365, 366, 375, 375, 376, 381, 382, 386, 386, 395, 400, 404, 404, 414, 420, 420, 424, 424, 425, 431, 431, 435, 437, 441, 446, 451, 451, 454, 469, 482, 483, 483, 488, 506, 506, 508, 531, 551, 551, 558, 565, 569, 569, 582, 582, 588, 592, 592, 595, 725, 783, 787, 788, 788, 819, 819, 841, 853, 864]}, "dispersion_cm-1": {"(ζ, 0, 0)": {"ζ = 0": [-61, -60, 0, 0, 0, 16, 30, 30, 53, 63, 65, 65, 72, 72, 75, 78, 80, 87, 87, 87, 89, 90, "…", 661, 722, 722, 769, 774, 809], "ζ = 1/4*": [-61, -60, 17, 23, 23, 32, 33, 52, 52, 58, 64, 68, 73, 74, 75, "…", 711, 728, 764, 780, 804], "ζ = 1/2": [-60, -60, 21, 21, 42, 42, 44, 44, 53, 53, 74, 74, 76, 76, 78, 78, 79, 79, 82, 82, 87, 87, 93, 93, 96, 96, 103, 103, 116, 116, "…", 590, 590, 657, 657, 697, 697, 748, 748, 792, 792]}, "(ζ, ζ, 0)": {"ζ = 0": [-61, -60, 0, 0, 0, 16, 30, 30, 53, 63, 65, 65, 72, 72, 75, 78, 80, 87, 87, 87, 89, 90, "…", 661, 722, 722, 769, 774, 809], "ζ = 1/4*": [-62, -58, 17, 24, 33, 34, 44, 49, 58, 60, 63, 71, 71, 75, 76, "…", 723, 724, 762, 783, 800], "ζ = 1/2": [-60, -60, 22, 22, 33, 33, 53, 53, 64, 64, 70, 70, 71, 71, 77, 77, 78, 78, 86, 86, 87, 87, 88, 88, 97, 97, 110, 110, 113, 113, "…", 579, 579, 617, 617, 724, 724, 748, 748, 790, 790]}, "(0, 0, ζ)": {"ζ = 0": [-61, -60, 0, 0, 0, 16, 30, 30, 53, 63, 65, 65, 72, 72, 75, 78, 80, 87, 87, 87, 89, 90, "…", 661, 722, 722, 769, 774, 809], "ζ = 1/4*": [20, 20, 21, 36, 60, 60, 66, 72, 73, 73, 86, 86, 92, 101, 102, 102, 102, 115, 115, 122, 124, "…", 714, 769, 769, 805, 814, 834], "ζ = 1/2": [-17, -17, 19, 28, 51, 51, 66, 68, 77, 77, 98, 100, 100, 101, 101, 103, 103, 104, 108, 119, 119, 121, "…", 788, 788, 819, 819, 841, 853, 864]}}, "density_of_states": {"bin_width_cm-1": 50, "percent_of_modes": [3, 9, 11, 8, 11, 10, 9, 8, 6, 6, 6, 6, 1, 1, 1, 2, 2, 0], "percent_imaginary": 0.5}, "mean_frequency_cm-1": null, "zero_point_energy_meV_per_atom": null, "vibrational_entropy_J_per_K_mol_atoms": null, "isochoric_heat_capacity_J_per_K_mol_atoms": null}, "ground_state": {"method": "r²SCAN", "program": "our DFT code", "energy_above_hull_meV_per_atom": 1, "magnetic_order": "none"}, "notes_on_the_results": {"notes": ["The imaginary modes weren't calculated again with more k-points, although too few can make one where the bands are steep.", "There are imaginary modes at 6 of the 7 wavevectors that were calculated. The lowest calculated mode is 61i cm⁻¹ at Γ. It has 90% of its kinetic energy on Nb, and moves the atoms mostly along c. Nb moves furthest. So the crystal, as calculated, would distort at 0 K, unless zero-point motion prevents it. Heat can make such a structure stable, which harmonic phonons can't show.", "The sums over the modes don't count as values, since they need every mode to be real. With every imaginary mode, which is 0.5% of all, taken as a real one of the same size, the sums over the zone give a mean frequency of 318 cm⁻¹, a zero-point energy of 59.1 meV per atom, and at 298 K an entropy of 23.0 and a heat capacity of 20.0 J/(K·mol of atoms).", "It's calculated as a metal, without LO–TO splitting, so if the real crystal has a gap, the top of each band of modes may be too low.", "The dispersion's lines are in the reciprocal axes of the conventional cell, and run from Γ up to the wave that doubles the primitive cell. A point with * is interpolated, which is least sure for the lowest branches, and can make a real mode imaginary. A mode with * that lies below the lowest calculated one may be the interpolation's own error. Only the lowest and the highest modes are listed, and … stands for the rest.", "The remaining notes are on the crystal's structure and ground state.", "The ground state's Fermi level lies about 0.5 eV above a gap of about 2.3 eV, with 2 electrons between them for every 46 atoms. A functional without exact exchange, or a high symmetry, can spread out a carrier that the real crystal traps."]}, "run_times": {"this_property": ["Our DFT code, r²SCAN single point, 140 runs: from 31 s (46 atoms, 128 k-points) to 9.7 min (184 atoms, 32 k-points) on 16 vCPUs (AMD EPYC), summing to 9.6 h.", "phonopy, phonon spectrum and thermal properties from given force constants (46 atoms): 3 s on 4 vCPUs (AMD EPYC).", "phonopy, phonon density of states from given force constants (46 atoms): 2 s on 4 vCPUs (AMD EPYC).", "phonopy, phonon dispersion from given force constants (46 atoms): 2 s on 4 vCPUs (AMD EPYC).", "Together these used 153 vCPU-hours."]}}